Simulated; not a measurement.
{"formula": "CsLaTe2", "space_group": "P6_3/mmc", "property": "refractive index and optical absorption", "method": {"name": "r²SCAN+rVV10 by independent particles, moved to HSE06's gap, without excitons, local fields, phonons or spin–orbit coupling", "program": "dft", "known_error": "In our tests on 54 crystals with direct gaps over 1.2 eV, it missed the refractive index measured below the gap by 3% on average, while Abbe numbers were about a quarter too high, and absorption near the edge was often only half the measured."}, "notes": ["r²SCAN+rVV10 misplaces the f levels of La, so the transitions from or to them are unreliable.", "The onsets share the error of HSE06's gap. In our tests on 150 semiconductors to which it gave 1 to 4 eV, HSE06 missed the measured gap by 0.3 eV on average, and was up to about 1 eV too narrow in ionic ones.", "The remaining notes are on the crystal's structure and ground state.", "The gap in r²SCAN+rVV10 is typically 20 to 30% too narrow, by our tests.", "With spin–orbit coupling a gap in r²SCAN+rVV10 is usually too narrow, so it needn't be nearer the real one than the gap without."], "caution": "Some of these results are doubtful; see the notes after them.", "structure": {"cell": {"a": 4.722, "c": 17.712}, "sites": [["Cs", "2c", "1/3", "2/3", 0.25], ["La", "2a", 0, 0, 0], ["Te", "4f", "1/3", "2/3", 0.5995]], "relaxed_in": "r²SCAN+rVV10", "starting_structure": "a calculated one from the Alexandria database"}, "values": {"refractive_index_at_long_wavelengths": 2.4, "electronic_permittivity": 5.76, "refractive_index_at_589_nm": 2.66, "refractive_index_at_589_nm_by_polarisation": {"across c": 2.72, "along c": 2.55}, "birefringence_at_long_wavelengths": 0.103, "birefringence_at_589_nm": 0.173, "abbe_number": null, "onset_of_direct_absorption_at_1_per_μm_eV": 2.73, "onset_above_band_gap_eV": 0.47, "onset_of_direct_absorption_at_10_per_μm_eV": 2.86, "direct_absorption_at_589_nm_per_μm": 0, "efficiency_of_an_ideal_solar_cell_0.5_μm_thick_by_direct_absorption_percent": 6.5}, "ground_state": {"method": "r²SCAN+rVV10", "program": "dft", "energy_above_hull_meV_per_atom": 0, "magnetic_order": "none"}, "notes_on_the_results": {"notes": ["Every transition is moved up by 0.39 eV, which makes the least direct gap 2.73 eV, as in HSE06. The band gap in HSE06 is 2.26 eV, and without phonons nothing is absorbed between the two.", "The transition across r²SCAN+rVV10's least direct gap, at M, is allowed: its Kane energy 2|p|²/m is 1.47 eV, as a mean over polarisations (2.2 across c and 0.00 along c).", "The polarisations' onsets lie close together: their spread, from where one reaches 1 per μm to where all do, is 0.06 eV.", "Up to 10 eV, the mean ε₂, smoothed by 0.1 eV, has peaks of 7.5 at 3.3 eV and 8.8 at 5.6 eV.", "The mean index rises by 0.3234 from 656 to 486 nm, for an Abbe number of 5.1, which doesn't count, since the crystal absorbs at or near those wavelengths.", "Sunlight (AM1.5G) offers 9.6 mA/cm² above the band gap of 2.26 eV, of which a film 500 nm thick on a mirror, with no reflection at its front, absorbs 3.6 by direct transitions. With only the radiative loss of a perfect absorber with that gap, a film's efficiency would be 6.5%. With so indirect a gap a real film also absorbs with a phonon's help, as silicon does, and could be far more efficient.", "Spin–orbit coupling, which is left out, narrows the least direct gap by 0.24 eV, and may move the onsets by as much."]}, "run_times": {"this_property": ["HSE06 single point with band energies (8 atoms, 50 k-points, bands at 2 k-points): 25 s on 16 vCPUs (Intel Xeon).", "r²SCAN+rVV10 single point with independent-particle optics (8 atoms, 72 k-points, 133 bands, k·p interpolation between the k-points): 3.0 min on 4 vCPUs (Intel Xeon).", "r²SCAN+rVV10 single point with independent-particle optics (8 atoms, 72 k-points, 1 k-point for the optics, 43 empty bands): 38 s on 4 vCPUs (Intel Xeon).", "Together these used 21 vCPU-minutes."]}}